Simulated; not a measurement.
{"formula": "C13H13N3O2", "space_group": "P2_1", "property": "effective masses", "method": {"name": "r²SCAN+rVV10 without spin–orbit coupling or phonons, as the bare bands' conductivity masses, averaged over each edge's carriers at 300 K", "program": "The DFT code and BoltzTraP2 26.3.1"}, "notes": ["A carrier's mass is the harmonic mean over directions.", "The distance to the next band is the least at one k-point, among the states within 0.1 eV of the edge.", "Values are capped at 50 mₑ. A heavier mass is only rough, and the interpolation's noise can make it far too light.", "Coordinates of k are in the reciprocal axes of the conventional cell.", "The remaining notes are on the crystal's structure and ground state.", "In a crystal of molecules, the gap in r²SCAN+rVV10 was typically 35 to 45% narrower than by G₀W₀ in our tests."], "structure": {"cell": {"a": 5.179, "b": 6.253, "c": 17.541, "beta": 92.66}, "sites": [["C", "2a", 0.0182, 0, 0.1666], ["C", "2a", 0.1163, 0.393, 0.8925], ["C", "2a", 0.1209, 0.8954, 0.6011], ["C", "2a", 0.1524, 0.7742, 0.5358], ["C", "2a", 0.2698, 0.0329, 0.7301], ["C", "2a", 0.2873, 0.7639, 0.833], ["C", "2a", 0.3027, 0.8877, 0.662], ["C", "2a", 0.3453, 0.4813, 0.9246], ["C", "2a", 0.3687, 0.6439, 0.5306], ["C", "2a", 0.4022, 0.2458, 0.7159], ["C", "2a", 0.4302, 0.6694, 0.8952], ["C", "2a", 0.4485, 0.1366, 0.4088], ["C", "2a", 0.4803, 0.2579, 0.3434], ["H", "2a", 0.0059, 0.7805, 0.4896], ["H", "2a", 0.0495, 0.4949, 0.3945], ["H", "2a", 0.0623, 0.0588, 0.7362], ["H", "2a", 0.1975, 0.9339, 0.1906], ["H", "2a", 0.2794, 0.0359, 0.4126], ["H", "2a", 0.3124, 0.3239, 0.6659], ["H", "2a", 0.3349, 0.2508, 0.2967], ["H", "2a", 0.3896, 0.3533, 0.7646], ["H", "2a", 0.393, 0.2442, 0.0828], ["H", "2a", 0.3964, 0.5483, 0.4801], ["H", "2a", 0.394, 0.7197, 0.2952], ["H", "2a", 0.4519, 0.4016, 0.9708], ["H", "2a", 0.4544, 0.5026, 0.1769], ["O", "2a", 0.1482, 0.0991, 0.9702], ["O", "2a", 0.1872, 0.6254, 0.1079], ["N", "2a", 0.0213, 0.1951, 0.9199], ["N", "2a", 0.0636, 0.6806, 0.8034], ["N", "2a", 0.3767, 0.9428, 0.8009]], "relaxed_in": "r²SCAN+rVV10", "starting_structure": "a measured one from the Crystallography Open Database"}, "values": {"electron_mass_mₑ": 4.7, "electron_masses_by_direction_mₑ": {"along b": 2.0, "along a": 7.7, "normal to the ab plane": "over 50"}, "electron_density_of_states_mass_mₑ": 4.3, "effective_density_of_conduction_states_at_300_K_per_cm3": 2.2e+20, "conduction_bottom_at": "zone-boundary point k = (0.5, 0, 0)", "distance_to_the_next_conduction_band_eV": 0.09, "hole_mass_mₑ": 3.6, "hole_masses_by_direction_mₑ": {"along b": 1.6, "along a": 4.8, "normal to the ab plane": "over 50"}, "hole_density_of_states_mass_mₑ": 3.8, "effective_density_of_valence_states_at_300_K_per_cm3": 1.8e+20, "valence_top_at": "zone-boundary point k = (0.5, 0, −0.5)", "distance_to_the_next_valence_band_eV": 0.0}, "ground_state": {"method": "r²SCAN+rVV10", "program": "dft", "energy_above_hull_meV_per_atom": 284, "magnetic_order": "none"}, "notes_on_the_results": {"notes": ["The conduction band comes within 0.02 eV of its bottom at the zone-boundary point k = (0.5, 0, −0.5) too.", "Electrons, whose edge lies at the zone-boundary point k = (0.5, 0, 0): 1.97 mₑ along b, 7.69 along a and 20000 normal to the ab plane, with a harmonic mean of 4.71. Their band comes within 0.02 eV of that edge at the zone-boundary point k = (0.5, 0, −0.5), where the gap counts as direct. Their density-of-states mass, with all bands and valleys, is 4.31 mₑ. At the edge's own wavevector, the next band lies 0.16 eV higher. Among the states within 0.1 eV of the edge, that vertical distance falls to about 0.09 eV.", "Holes, whose edge lies at the zone-boundary point k = (0.5, 0, −0.5): 1.65 mₑ along b, 4.77 along a and 68 normal to the ab plane, with a harmonic mean of 3.61. Their density-of-states mass, with all bands and valleys, is 3.75 mₑ. At the edge's own wavevector, the next band lies 0.04 eV lower. Among the states within 0.1 eV of the edge, that vertical distance falls to zero."], "on_the_method": {"known_error": "We have no test on crystals of molecules or on bands as narrow as its electrons' and holes', whose masses depend strongly on the functional, and whose real carriers often hop as small polarons."}}, "run_times": {"this_property": ["r²SCAN+rVV10 single point with band energies, 5 runs (62 atoms, 18 k-points): from 28 s (bands at 33 k-points) to 3.4 min (bands at 320 k-points) on 16 vCPUs (Intel Xeon), summing to 9.2 min.", "BoltzTraP2, band interpolation and Boltzmann transport (62 atoms, 4 bands, 313 irreducible k-points): 3 s on 4 vCPUs (AMD EPYC).", "Together these used 2.5 vCPU-hours."]}}